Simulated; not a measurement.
{"formula": "Rb2CaBrCl3", "space_group": "Immm", "property": "band gap", "method": {"name": "HSE06, without phonons or spin–orbit coupling, but for the values that name the coupling", "program": "dft"}, "notes": ["Coordinates of k are in the reciprocal axes of the conventional cell."], "structure": {"cell": {"a": 5.303, "b": 5.56, "c": 16.416}, "sites": [["Rb", "4i", 0, 0, 0.3573], ["Ca", "2a", 0, 0, 0], ["Br", "2d", 0.5, 0, 0.5], ["Cl", "2b", 0, 0.5, 0.5], ["Cl", "4i", 0, 0, 0.1642]], "relaxed_in": "r²SCAN+rVV10", "starting_structure": "a calculated one from the Alexandria database"}, "values": {"band_gap_eV": 5.98, "gap_type": "indirect", "valence_top_at": "zone-boundary point k = (0.5, 0.5, 0)", "conduction_bottom_at": "Γ", "least_direct_gap_eV": 6.13, "least_direct_gap_at": "Γ", "band_gap_with_spin_orbit_eV": 5.96}, "ground_state": {"method": "r²SCAN+rVV10", "program": "dft", "energy_above_hull_meV_per_atom": 59, "band_gap_eV": 5.27, "magnetic_order": "none"}, "notes_on_the_results": {"notes": ["The gap with spin–orbit coupling is HSE06's, less the 0.02 eV that the coupling takes from the gap in r²SCAN on this structure."], "on_the_method": {"known_error": "In our tests on ten ionic halides to which it gave 4 to 6 eV, HSE06 was 1.1 to 2.6 eV narrower than the measured band gap."}}, "run_times": {"this_property": ["HSE06 single point with band energies (7 atoms, 32 k-points, bands at 5 k-points): 14 s on 16 vCPUs (Intel Xeon).", "r²SCAN single point, 2 runs (7 atoms): 9 s (36 k-points) and 16 s (147 k-points) on 4 vCPUs (Intel Xeon).", "r²SCAN single point with band energies, 3 runs (7 atoms, 36 k-points): from 8 s (bands at 15 k-points) to 20 s (bands at 63 k-points) on 4 vCPUs (Intel Xeon), summing to 38 s.", "r²SCAN+SOC single point with band energies (7 atoms, 36 k-points, with a search for the band edges over many further k-points): 10 s on 16 vCPUs (Intel Xeon).", "Together these used 11 vCPU-minutes.", "Of these, the runs added for a study of the band edges with spin–orbit coupling (methods run: r²SCAN, r²SCAN+SOC) used 6.9 vCPU-minutes.", "A calculation may also rest on runs that weren't added for it."]}}